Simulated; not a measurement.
{"series": "Core levels after adsorption of oxidants on α-cristobalite SiO₂(101) with 4.9 single silanols per nm²", "what_changes": "the oxidant", "about": "These values are gathered from the members' own records, and the series may have further members that aren't given here. A pair of members is compared in the methods that have both. The methods disagree on it if two put it in opposite orders, each by more than any stated margin, and it's otherwise too close to tell if one is within that margin. Signs are counted likewise. A percentage is null where the mean size is within the margin. Agreement between methods doesn't show that they're right.", "quantities": [{"quantity": "O 1s binding energy from the clean face's vacuum level, in eV", "methods_and_checks": ["Plane-wave PAW DFT in VASP 6.6.1, as the difference of total energies with and without a core hole, corrected on a surface for the hole's periodic images. Each functional takes the same structure, which r²SCAN+rVV10 in our DFT code relaxed, mostly from a learned potential's proposal. Each element's binding energies are tied to one measured line, so the functionals' agreement on their size shows little, and it's their changes between members that test them. The runs have a frozen core, and on our test molecules r²SCAN's 2p shifts of Al, Si, P and S were on average 6 to 7% larger than all-electron PySCF's, by up to 0.6 eV, and some metals' were off by as large a share or more. A small shift whose initial- and final-state parts nearly cancel can be off by a larger one. A member with unlike atoms of an element gives the sort that its note names. Unless the quantity names an element, that atom can be of another element from one member to the next, as the one that binds comes first. Outside metals each face has its own zero, its vacuum level, so a change of binding energy between faces includes that of their potentials, and spectra wouldn't show it as it stands. Members can differ in their site and coverage, and their own records have the known errors."], "members": [{"member": "H2O", "note": "1s of O in H2O (which has no bond to the surface), bonded to 2 H; its sort is unchecked against measurements", "r²SCAN": 539.8, "HSE06": 539.79, "PBEsol": 539.76}, {"member": "H2O2", "note": "1s of O in H2O2 (which has no bond to the surface), bonded to H and O; the mean of 1 at 540.28 and 1 at 540.87 in r²SCAN; its own record has a doubt; its sort is unchecked against measurements. At least one line's energy was slow to settle, probably as electrons drifted into a level that the hole pulls down, so every functional's value may include some or all of that transfer.", "HSE06": 540.7, "PBEsol": 540.65}]}, {"quantity": "shift of the named atom's line from the free molecule's, in eV", "methods_and_checks": ["Plane-wave PAW DFT in VASP 6.6.1, as the difference of total energies with and without a core hole, corrected on a surface for the hole's periodic images. Each functional takes the same structure, which r²SCAN+rVV10 in our DFT code relaxed, mostly from a learned potential's proposal. Each element's binding energies are tied to one measured line, so the functionals' agreement on their size shows little, and it's their changes between members that test them. The runs have a frozen core, and on our test molecules r²SCAN's 2p shifts of Al, Si, P and S were on average 6 to 7% larger than all-electron PySCF's, by up to 0.6 eV, and some metals' were off by as large a share or more. A small shift whose initial- and final-state parts nearly cancel can be off by a larger one. A member with unlike atoms of an element gives the sort that its note names. Unless the quantity names an element, that atom can be of another element from one member to the next, as the one that binds comes first. Outside metals each face has its own zero, its vacuum level, so a change of binding energy between faces includes that of their potentials, and spectra wouldn't show it as it stands. Members can differ in their site and coverage, and their own records have the known errors."], "members": [{"member": "H2O", "note": "1s of O in H2O (which has no bond to the surface), bonded to 2 H; counted from free H2O's O bonded to 2 H; its sort is unchecked against measurements", "r²SCAN": -0.1, "HSE06": -0.11, "PBEsol": -0.14}, {"member": "H2O2", "note": "1s of O in H2O2 (which has no bond to the surface), bonded to H and O; the mean of 1 at -0.59 and 1 at -0.00 in r²SCAN; counted from free H2O2's O bonded to H and O; its own record has a doubt; its sort is unchecked against measurements. At least one line's energy was slow to settle, probably as electrons drifted into a level that the hole pulls down, so every functional's value may include some or all of that transfer.", "HSE06": -0.19, "PBEsol": -0.32}]}]}